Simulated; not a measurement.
{"formula": "Ti4Rh2Pd3", "space_group": "C2/m", "property": "relaxed structure and formation energy", "method": {"name": "r²SCAN", "program": "dft", "known_error": "On alloys and other crystals with few anions or none in our tests, it missed measured formation enthalpies by 0.05 eV per atom and volumes by 1.5% on average. Its competing phases and elements may have used any of our builds. Put on one zero, their energies agreed within 0.13 meV per atom in nine of ten, but about one magnetic run in fifty ended in another state."}, "notes": ["A learned potential took the relaxation's first steps, and DFT finished it. No distortion of lower symmetry was looked for, except any that an order of spins or orbitals brings, so the crystal may be unstable against one.", "The hull is built from a list of measured and predicted phases of these elements, in the same method. Most of those were relaxed by a learned potential and then loosely by DFT, which in a few left the potential's cell as it was.", "In our tests the cohesive energies of 22 transition metals missed by 0.4 eV per atom on average, and a compound carries its elements' errors in proportion.", "The states at the Fermi level are averaged over about 0.1 eV.", "A label such as Ti1 counts that element's sites, in the structure's order.", "The formation energy is relative to ω-Ti (lower in r²SCAN than its usual form), fcc Rh and fcc Pd (ferromagnetic in r²SCAN, unlike the real metal; the moments lower that metal by about 10 meV per Pd atom).", "Our list of phases has no other structure of this formula, so none was compared."], "caution": "Some of these results are doubtful; see the notes after them.", "structure": {"cell": {"a": 8.433, "b": 3.919, "c": 8.374, "beta": 101.43}, "sites": [["Ti", "4i", 0.0283, 0, 0.3362], ["Ti", "4i", 0.3328, 0, 0.1155], ["Rh", "4i", 0.328, 0, 0.7879], ["Pd", "2a", 0, 0, 0], ["Pd", "4i", 0.3393, 0, 0.4376]], "relaxed_in": "r²SCAN", "before_relaxation": {"source": "a calculated one from the Alexandria database", "space_group": "C2/m", "cell": {"a": 8.465, "b": 3.955, "c": 8.417, "beta": 101.13}, "sites": [["Ti", "4i", 0.0282, 0, 0.3358], ["Ti", "4i", 0.3325, 0, 0.1172], ["Rh", "4i", 0.3249, 0, 0.7899], ["Pd", "2a", 0, 0, 0], ["Pd", "4i", 0.3399, 0, 0.4385]]}}, "values": {"formation_energy_eV_per_atom": -0.641, "energy_above_hull_meV_per_atom": 66, "cohesive_energy_eV_per_atom": 5.3, "band_gap_eV": 0.0, "states_at_fermi_level_per_eV_per_atom": 0.79, "unenhanced_sommerfeld_coefficient_mJ_per_K2_per_mol_of_atoms": 1.87, "density_g_per_cm3": 8.77, "volume_Å3_per_atom": 15.07, "magnetic_order": "ferromagnetic", "kind_of_order_is_decided_in_this_method": false, "net_moment_μB_per_formula_unit": 1.49, "dimensions_of_bonding": 3, "is_polar": false, "nearest_neighbours_Å": {"Ti–Pd": 2.59, "Ti–Rh": 2.6}, "neighbours": {"Ti1": "6 Pd at 2.59 to 2.80 Å, 3 Rh (2 at 2.62 and 1 at 2.98 Å) and 3 Ti (1 at 2.88 and 2 at 2.96 Å) [cuboctahedron]", "Ti2": "4 Rh (2 at 2.60, 1 at 2.74 and 1 at 2.81 Å), 4 Pd (1 at 2.69, 2 at 2.70 and 1 at 2.78 Å) and 4 Ti (2 at 2.91 and 2 at 2.96 Å) [cuboctahedron]", "Rh": "7 Ti at 2.60 to 2.98 Å and 5 Pd (2 at 2.84, 2 at 2.89 and 1 at 2.95 Å) [cuboctahedron]", "Pd1": "8 Ti (4 at 2.70 and 4 at 2.78 Å) and 4 Rh at 2.84 Å [cuboctahedron]", "Pd2": "6 Ti at 2.59 to 2.80 Å, 3 Pd (1 at 2.70 and 2 at 2.80 Å) and 3 Rh (2 at 2.89 and 1 at 2.95 Å) [cuboctahedron]"}, "shortest_distances_of_other_pairs_Å": {"Rh–Rh": 3.92}, "lowest_mixture_of_other_formulas": [{"formula": "TiPd2", "space_group": "Immm", "share_of_atoms": 0.5, "formation_energy_eV_per_atom": -0.649, "structure_is_from": "the Materials Project"}, {"formula": "TiRh", "space_group": "Cmcm", "share_of_atoms": 0.333, "formation_energy_eV_per_atom": -0.814, "structure_is_by_analogy": true}, {"formula": "Ti2Rh", "space_group": "I4/mmm", "share_of_atoms": 0.167, "formation_energy_eV_per_atom": -0.667, "structure_is_from": "the Materials Project"}], "energy_above_that_mixture_meV_per_atom": 66}, "notes_on_the_results": {"notes": ["The magnetic order is undecided, since the lowest states are too close to rank with confidence. DFT often gives a metal weak moments that the real one lacks, so this one's may not be real."]}, "run_times": {"relaxation_and_ground_state": ["The learned potential PET-MAD, first guess at the structure, which DFT may not use (9 atoms): 11 s on 4 vCPUs (AMD EPYC).", "r²SCAN single point, 2 runs (9 atoms): 13 s (72 k-points, spin-polarised) and 13 s (288 k-points, light settings) on 4 vCPUs (AMD EPYC).", "r²SCAN single point, 23 runs (spin-polarised): from 10 s (9 atoms, 288 k-points, light settings) to 47 s (18 atoms, 144 k-points, light settings) on 16 vCPUs (AMD EPYC), summing to 8.9 min.", "r²SCAN relaxation, 2 runs (spin-polarised): 51 s (9 atoms, 300 k-points, 14 steps) and 69 s (18 atoms, 392 k-points, 5 steps) on 16 vCPUs (AMD EPYC).", "r²SCAN single point, 8 runs (spin-polarised, light settings): from 41 s to 3.7 min (both of those: 18 atoms, 144 k-points) on 16 vCPUs (AMD EPYC), summing to 13 min.", "r²SCAN single point with band energies (9 atoms, 784 k-points, bands at 432 k-points, spin-polarised): 26 s on 16 vCPUs (AMD EPYC).", "Together these used 6.4 vCPU-hours."]}}